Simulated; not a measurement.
{"film": "amorphous Ga–Zn oxide (Ga:Zn = 1:1)", "defect": "one H in an oxygen vacancy", "method": "Plane-wave PAW DFT in VASP 6.6.1, with the potentials In_d, Ga_d_GW, Zn, O and H, at 450 eV, in a periodic amorphous cell of about 72 metal atoms, made self-consistent at the one k-point (¼, ¼, ¼). Each run begins with a rough one in PBEsol, which in a charged cell gives a BRMIX warning, as it starts from neutral atoms. Every run is a single point at a structure that r²SCAN relaxed in our DFT code, in a cell that a learned potential had quenched. A defect's structure is a minimum from a search about one site. It needn't be the lowest there, nor its charge the stable one. The cell has one defect for about 100 O, and a uniform background cancels any charge. Its O are matched to the perfect film's by the least movement, which also names any vacant site, and a distance from the defect is from the nearest of that site and its H. r²SCAN and LAK are meta-GGAs, and HSE06 is a screened hybrid. A shift is a core electron's binding energy, as XPS sees it, less its element's mean in the perfect cell. An initial-state shift has no hole, and is that of the depth of r²SCAN's 1s level, for the metals too. A shift with the hole comes from the cost in total energy of taking an electron from one atom's O 1s, In 3d, Ga 2p or Zn 2p shell and out of the cell, while the valence electrons relax, without spin, and the atoms and the other core electrons are held. That cost less the 1s level's depth is set against its mean over eight O, or two atoms of that metal, drawn at random from the perfect cell, and the difference is added to the initial-state shift. A defect's cell is aligned with the perfect one on the levels of the half of the atoms that lie furthest from the defect. The atoms described are any hydroxyl's O, the nearest metal to any H on metal and, where electrons are trapped, the nearby metal or pair of metals whose spheres gain most s electrons in r²SCAN. Beside an H, those must also match the metals that hold the electrons in our DFT code. If that leaves no O or no metal, the most changed one is added, which is that within 4 Å whose 1s level the defect moves most, up or down. In, Ga and Zn count as bonded to O within 2.65, 2.35 and 2.5 Å, and to H within 2.45, 2.2 and 2.25, and H to O within 1.3.", "film's_making": "The film is modelled by 8 cubic, periodic and stoichiometric cells of 162 atoms, with no surface and no hydrogen of their own. A learned potential cooled each from a melt, at 10 K/ps from 1,900 to 700 K, at no pressure. r²SCAN relaxed the cells to zero pressure, though a cube keeps a shear stress of about 1 GPa, and aged them: it put a vacancy (neutral, and +2) or a proton at each O, or a hydride beside each metal atom, relaxed, undid that and relaxed again, and kept any form that was over 0.04 eV lower with no O–O or metal–metal bond. A wider search can still find lower ones. A sputtered or ALD film isn't made so, and its structure may differ.", "known_errors": "An initial-state shift can have the wrong sign beside a defect: in our first 450 or so defects, r²SCAN's hole added 0.4 to 1.0 eV at a hydroxyl, and took 0.3 to 1.0 eV from a metal with trapped electrons, 0.2 ± 0.1 from a hydride's metal and 0.1 ± 0.2 from an O beside a vacancy. Beside a charged defect that was alone, with no free carriers, the shifts would be roughly 0.2 eV higher for each positive charge and lower for each negative one, which can be 100% of them, and that isn't added. The few drawn atoms leave the zero of the shifts with a hole unsure by about 0.04 eV, or 8% of a shift of 0.5 eV. In five defects' cells, a cutoff of 600 eV or four k-points moved r²SCAN's shifts by at most 0.01 eV, or 2% of their mean size. Between gases, such shifts were within about 5% of those of PySCF with all electrons, though each metal had only two or three gases. No larger cell was tried, and no second code has repeated a film.", "lab_check": "Against hydroxyls' measured O 1s shifts in eight crystalline hydroxides and oxyhydroxides, r²SCAN's were 14% (0.16 eV) off on average, mostly too small, which passes our bar of 25%. LAK's and HSE06's were 12% off. In amorphous InGaZnO₄, ZnGa₂O₄ and ZnAl₂O₄, seven separations of O 1s from a metal's line, less the same in that metal's own oxide, were 92% (0.23 eV) off in r²SCAN, which misses that bar, though the sources themselves scatter by 0.1 to 0.3 eV. The shifts of metal–metal bonds in GaSe and InSe had the right sign and were 33% too small, but are too few for a test. No shift at a vacancy or a hydride was checked.", "series": "XPS shifts: single H atoms in oxygen vacancies in amorphous Ga–Zn oxide (Ga:Zn = 1:1)", "cell": {"name": "cell 2, site 98", "atoms_with_no_defect": "Ga36 Zn36 O90", "side_Å": 12.53, "film's_density_g/cm³": 5.17}, "charge": "+1", "hydrogen_is": "H on metal", "metals_about_the_vacant_site_in_the_perfect_film": "Ga2Zn2", "atoms_within_4_Å_of_the_defect_or_described_below,_by_their_numbers_in_this_cell,_xyz_in_Å": "the vacant site: 0.27 -0.44 -0.08; H 161: 0.00 0.00 0.00; Zn 60: 0.92 1.09 -0.89; Zn 51: -0.79 0.26 1.50; O 75: -0.25 -1.38 -2.19; Ga 6: -0.87 -2.46 -0.87; O 84: 2.62 1.16 0.06; O 92: 0.54 1.12 2.60; O 85: -2.42 -1.67 -0.04; Zn 63: 0.46 -2.60 1.93; O 146: 0.05 2.80 -0.98; O 112: 2.84 -1.65 -0.93; Ga 35: 3.19 -0.53 0.46; O 157: 0.26 -3.39 0.23; O 118: -2.58 0.96 1.21; O 89: 2.24 -1.53 1.90; Zn 47: 1.68 -1.63 -2.47; O 73: -0.98 -1.46 2.49; Zn 44: -1.28 0.04 -2.82; O 83: -2.43 1.16 -1.60; O 141: 2.04 0.51 -2.62; Ga 13: -3.34 0.06 -0.26; Ga 5: -1.73 2.86 -1.24; Zn 54: 1.57 -0.28 3.33", "atoms": [{"line": "O 1s of atom 85", "is": "the most changed O within 4 Å", "neighbours_(and_how_many_O_each_metal_has)": "Ga at 1.93 Å (4 O), Ga at 1.97 Å (5 O), Zn at 2.04 Å (5 O), Zn at 2.04 Å (4 O)", "from_the_defect_Å": 2.94, "in_the_perfect_film": "Ga at 1.92 Å (5 O), Ga at 1.95 Å (5 O), Zn at 2.02 Å (5 O), Zn at 2.04 Å (5 O)", "moved_from_there_Å": 0.13, "initial-state_shift_in_r²SCAN_eV": 0.4, "of_which_the_change_from_the_perfect_film_eV": 0.26, "shift_with_the_hole_eV": {"r²SCAN": 0.32, "LAK": 0.32, "HSE06": 0.33}}, {"line": "Zn 2p of atom 60", "is": "the nearest metal to an H on metal", "neighbours": "O at 1.92, 1.94 and 2.14 Å; H at 1.68 Å; nearest metal Zn at 3.05 Å", "from_the_defect_Å": 1.68, "in_the_perfect_film": "O at 1.88, 1.99, 2.07 and 2.07 Å; nearest metal Ga at 2.66 Å", "moved_from_there_Å": 0.28, "initial-state_shift_in_r²SCAN_eV": 0.39, "of_which_the_change_from_the_perfect_film_eV": 0.11, "shift_with_the_hole_eV": {"r²SCAN": 0.03, "LAK": 0.01, "HSE06": 0.05}}], "other_atoms_within_4_Å": {"columns": "the atom (and its neighbours), its distance from the defect in Å, its initial-state shift in r²SCAN, and the change in that from the perfect film, in eV", "rows": ["Zn 51 (3 O and 1 H, was 4 O) 1.71 -0.08 0.46", "O 75 (GaZn2) 2.37 -0.20 0.21", "Ga 6 (4 O, was 5 O) 2.45 -0.27 0.07", "O 84 (Ga2Zn) 2.84 0.03 0.24", "O 92 (GaZn2) 2.88 -0.48 -0.01", "Zn 63 (4 O) 2.96 -0.02 0.01", "O 146 (GaZn2) 2.96 -0.44 -0.16", "O 112 (GaZn2) 2.97 -0.53 0.07", "Ga 35 (4 O) 2.97 0.12 0.32", "O 157 (GaZn2) 2.97 -0.21 0.17", "O 118 (Ga2Zn) 3.00 -0.37 -0.08", "O 89 (Ga2Zn2) 3.01 0.61 0.03", "Zn 47 (4 O) 3.02 -0.18 -0.03", "O 73 (Zn4) 3.04 -0.43 -0.12", "Zn 44 (4 O) 3.10 0.29 -0.12", "O 83 (Ga2Zn2) 3.13 0.50 -0.10", "O 141 (GaZn3) 3.24 0.26 -0.01", "Ga 13 (5 O) 3.35 0.23 0.09", "Ga 5 (4 O) 3.57 -0.01 -0.10", "Zn 54 (4 O) 3.65 0.14 0.10"]}, "initial-state_shifts_in_r²SCAN_of_the_cell's_89_O": {"mean_change_from_the_perfect_film_of_the_12_within_4_Å_eV": 0.04, "greatest_eV": {"here": 0.83, "at_the_same_sites_in_the_perfect_film": 0.87}, "number_over_+0.8_eV": {"here": 1, "at_the_same_sites_in_the_perfect_film": 2}}, "rough_addition_to_the_shifts_beside_the_defect_if_it_were_alone,_with_no_background_or_free_carriers,_as_a_point_charge_in_the_film's_calculated_static_permittivity_eV": 0.25, "mean_seconds_for_one_hole_on_16_vCPUs,_with_the_last_two_starting_from_r²SCAN's_orbitals": {"the start in PBEsol": 226, "r²SCAN": 330, "LAK": 365, "HSE06": 2770}, "run_times": ["r²SCAN ground state, with core levels and field gradients, in VASP, 2 runs (162 atoms): 400 to 503 s each on 16 vCPUs (AMD EPYC, Intel Xeon).", "single points with a core hole in r²SCAN, then LAK, then HSE06, in VASP, 2 runs (162 atoms): 3,425 to 3,957 s each on 16 vCPUs (AMD EPYC, Intel Xeon).", "LAK ground state, with core levels and field gradients, in VASP (162 atoms): 529 s on 16 vCPUs (Intel Xeon).", "HSE06 ground state, with core levels and field gradients, in VASP (162 atoms): 2,142 s on 16 vCPUs (AMD EPYC)."]}